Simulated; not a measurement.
{"formula": "NbZn7", "space_group": "Fm-3m", "property": "electric field gradients and quadrupole couplings", "method": {"name": "r²SCAN", "program": "dft", "known_error": "In our tests on 74 crystals, 83 quadrupole couplings of various elements lay typically 10% from the measured ones, and within 25% four times in five, though small ones can be far off."}, "notes": ["The gradients are for atoms at rest. Vzz is the tensor's principal value of largest size. A coupling is the size of eQVzz/h, for the isotope's tabulated quadrupole moment Q (Stone, IAEA, INDC(NDS)-0833, 2021). A site's number counts its element's sites in the structure's order."], "values": {"sites": {"Nb": {"Vzz_1e21_V_per_m2": 0.0}, "Zn1": {"Vzz_1e21_V_per_m2": 0.0}, "Zn2": {"Vzz_1e21_V_per_m2": -9.35, "asymmetry": 0.11, "Vzz_axis": "along ⟨110⟩ (towards a neighbouring Nb)", "isotope": "67Zn", "quadrupole_coupling_size_MHz": 27.6, "highest_NQR_line_MHz": 8.26}}}, "structure": {"cell": {"a": 7.808}, "sites": [["Nb", "4a", 0, 0, 0], ["Zn", "4b", 0.5, 0.5, 0.5], ["Zn", "24d", 0, 0.25, 0.25]], "relaxed_in": "r²SCAN", "starting_structure": "a calculated one from the Alexandria database"}, "ground_state": {"method": "r²SCAN", "program": "dft", "energy_above_hull_meV_per_atom": 63, "magnetic_order": "none"}, "run_times": {"this_property": ["r²SCAN single point with electric field gradients, 2 runs (8 atoms): 11 s (12×12×12 k-mesh) and 16 s (15×15×15 k-mesh) on 4 vCPUs (AMD EPYC)."]}}